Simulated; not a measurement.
{"formula": "Ca4Zn", "space_group": "I4/mmm", "property": "electric field gradients and quadrupole couplings", "method": {"name": "r²SCAN", "program": "dft", "known_error": "In our tests on 74 crystals, 83 quadrupole couplings of various elements lay typically 10% from the measured ones, and within 25% four times in five, though small ones can be far off."}, "caution": "Some of these results are doubtful; see the notes after them.", "values": {"sites": null}, "structure": {"cell": {"a": 3.777, "c": 24.702}, "sites": [["Ca", "4e", 0, 0, 0.1907], ["Ca", "4e", 0, 0, 0.4292], ["Zn", "2a", 0, 0, 0]], "relaxed_in": "r²SCAN", "starting_structure": "a calculated one from the Alexandria database"}, "ground_state": {"method": "r²SCAN", "program": "dft", "energy_above_hull_meV_per_atom": 9, "magnetic_order": "none"}, "notes_on_the_results": {"notes": ["The gradients are for atoms at rest. Vzz is the tensor's principal value of largest size, in 10²¹ V/m², and η its asymmetry. C_Q is the size of eQVzz/h, for ⁶⁷Zn, which has spin 5/2 and Q = +122 mb (Stone, IAEA, INDC(NDS)-0833, 2021). A site's number counts its element's sites in the structure's order. None is given as a value, since a gradient at Zn didn't settle.", "The gradient at Zn didn't settle, since its Vzz of about +0.17 changes by 0.06 on a coarser mesh of k-points.", "Vzz at other sites: Ca1 −0.36, Ca2 +0.32.", "At another element's site that isn't called unsure, a coarser mesh of k-points may change the gradient by up to a quarter, or by 0.04 × 10²¹ V/m² where it is small."]}, "run_times": {"this_property": ["r²SCAN single point with electric field gradients, 2 runs (5 atoms): 18 s (1,152 k-points) and 24 s (2,304 k-points) on 4 vCPUs (AMD EPYC)."]}}